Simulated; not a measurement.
{"film": "amorphous In–Ga–Zn oxide (In:Ga:Zn = 10:1:1)", "defect": "one added H", "method": "Plane-wave PAW DFT in VASP 6.6.1, with the potentials In_d, Ga_d_GW, Zn, O and H, at 450 eV, in a periodic amorphous cell of about 72 metal atoms, made self-consistent at the one k-point (¼, ¼, ¼). Each run begins with a rough one in PBEsol, which in a charged cell gives a BRMIX warning, as it starts from neutral atoms. Every run is a single point at a structure that r²SCAN relaxed in our DFT code, in a cell that a learned potential had quenched. A defect's structure is a minimum from a search about one site. It needn't be the lowest there, nor its charge the stable one. The cell has one defect for about 100 O, and a uniform background cancels any charge. Its O are matched to the perfect film's by the least movement, which also names any vacant site, and a distance from the defect is from the nearest of that site and its H. r²SCAN and LAK are meta-GGAs, and HSE06 is a screened hybrid. A shift is a core electron's binding energy, as XPS sees it, less its element's mean in the perfect cell. An initial-state shift has no hole, and is that of the depth of r²SCAN's 1s level, for the metals too. A shift with the hole comes from the cost in total energy of taking an electron from one atom's O 1s, In 3d, Ga 2p or Zn 2p shell and out of the cell, while the valence electrons relax, without spin, and the atoms and the other core electrons are held. That cost less the 1s level's depth is set against its mean over eight O, or two atoms of that metal, drawn at random from the perfect cell, and the difference is added to the initial-state shift. A defect's cell is aligned with the perfect one on the levels of the half of the atoms that lie furthest from the defect. The atoms described are any hydroxyl's O, the nearest metal to any H on metal and, where electrons are trapped, the nearby metal or pair of metals whose spheres gain most s electrons in r²SCAN. Beside an H, those must also match the metals that hold the electrons in our DFT code. If that leaves no O or no metal, the most changed one is added, which is that within 4 Å whose 1s level the defect moves most, up or down. In, Ga and Zn count as bonded to O within 2.65, 2.35 and 2.5 Å, and to H within 2.45, 2.2 and 2.25, and H to O within 1.3.", "film's_making": "The film is modelled by 7 cubic, periodic and stoichiometric cells of 177 atoms, with no surface and no hydrogen of their own. A learned potential cooled each from a melt, at 30 K/ps from 1,900 to 700 K, at no pressure. Most compositions were cooled more slowly, but those like this one then tend to crystallise. 1 more of this film's cells was dropped for beginning to crystallise. r²SCAN relaxed the cells to zero pressure, though a cube keeps a shear stress of about 1 GPa, and aged them: it put a vacancy (neutral, and +2) or a proton at each O, or a hydride beside each metal atom, relaxed, undid that and relaxed again, and kept any form that was over 0.04 eV lower with no O–O or metal–metal bond. A wider search can still find lower ones. A sputtered or ALD film isn't made so, and its structure may differ.", "known_errors": "An initial-state shift can have the wrong sign beside a defect: in our first 450 or so defects, r²SCAN's hole added 0.4 to 1.0 eV at a hydroxyl, and took 0.3 to 1.0 eV from a metal with trapped electrons, 0.2 ± 0.1 from a hydride's metal and 0.1 ± 0.2 from an O beside a vacancy. Beside a charged defect that was alone, with no free carriers, the shifts would be roughly 0.2 eV higher for each positive charge and lower for each negative one, which can be 100% of them, and that isn't added. The few drawn atoms leave the zero of the shifts with a hole unsure by about 0.04 eV, or 8% of a shift of 0.5 eV. In five defects' cells, a cutoff of 600 eV or four k-points moved r²SCAN's shifts by at most 0.01 eV, or 2% of their mean size. Between gases, such shifts were within about 5% of those of PySCF with all electrons, though each metal had only two or three gases. No larger cell was tried, and no second code has repeated a film.", "lab_check": "Against hydroxyls' measured O 1s shifts in eight crystalline hydroxides and oxyhydroxides, r²SCAN's were 14% (0.16 eV) off on average, mostly too small, which passes our bar of 25%. LAK's and HSE06's were 12% off. In amorphous InGaZnO₄, ZnGa₂O₄ and ZnAl₂O₄, seven separations of O 1s from a metal's line, less the same in that metal's own oxide, were 92% (0.23 eV) off in r²SCAN, which misses that bar, though the sources themselves scatter by 0.1 to 0.3 eV. The shifts of metal–metal bonds in GaSe and InSe had the right sign and were 33% too small, but are too few for a test. No shift at a vacancy or a hydride was checked.", "series": "XPS shifts: added H atoms in amorphous In–Ga–Zn oxide (In:Ga:Zn = 10:1:1)", "cell": {"name": "cell 5, site 167, from a search of the whole cell", "atoms_with_no_defect": "In60 Ga6 Zn6 O105", "side_Å": 13.35, "film's_density_g/cm³": 6.57}, "charge": "−1", "hydrogen_is": "a hydroxyl", "atoms_within_4_Å_of_the_defect_or_described_below,_by_their_numbers_in_this_cell,_xyz_in_Å": "H 177: 0.00 0.00 0.00; O 117: 0.00 -0.38 0.94; O 108: 0.01 0.72 -1.36; In 6: 1.58 2.03 -0.42; In 59: -1.76 -0.45 -1.91; In 7: 1.70 -1.50 1.40; In 9: -0.21 1.18 2.48; O 113: -2.67 -1.13 0.09; O 167: 2.93 0.45 -0.57; O 88: -1.67 2.24 1.16; O 121: 1.33 2.29 1.60; In 47: -1.66 -1.93 1.82; O 173: 2.09 -2.28 -0.61; O 147: -2.03 -0.12 2.75; In 42: -3.19 0.76 1.07; O 128: -0.67 -2.34 -2.49; Zn 67: 0.29 1.25 -3.25; O 169: 0.17 -2.94 1.96; In 32: 2.72 -0.86 -2.15; O 123: 1.02 -0.02 3.74; O 139: 0.54 3.84 -0.88; In 49: 0.84 -3.52 -1.70", "about_this_form": ["Unlike most, this form came from a search of the whole cell, and its H lies within 3.5 Å of the site.", "In r²SCAN this form's highest filled level lies over the conduction edge or within 0.3 eV of it, so in a larger cell the band may take its electrons.", "Its H is bonded as at charge +1, and metals nearby trap the two further electrons. Except in Ga-rich films with no In, such forms nearly always lie over their site's form at +1 in HSE06, even with the Fermi level at the conduction edge."], "atoms": [{"line": "O 1s of atom 117", "is": "a hydroxyl's O", "neighbours_(and_how_many_O_each_metal_has)": "In at 2.08 Å (3 O), In at 2.21 Å (6 O), In at 2.43 Å (5 O); H at 1.017 Å", "from_the_defect_Å": 1.02, "in_the_perfect_film": "In at 1.97 Å (5 O), In at 2.10 Å (6 O), In at 2.20 Å (5 O)", "moved_from_there_Å": 0.24, "initial-state_shift_in_r²SCAN_eV": 0.64, "of_which_the_change_from_the_perfect_film_eV": 1.1, "shift_with_the_hole_eV": {"r²SCAN": 1.2, "LAK": 1.3, "HSE06": 1.17}}, {"line": "In 3d of atom 7", "is": "a metal with a share of the trapped electrons", "neighbours": "O at 2.08, 2.17 and 2.19 Å; nearest metal In at 2.93 Å", "from_the_defect_Å": 2.66, "in_the_perfect_film": "O at 1.97, 2.08, 2.09, 2.24 and 2.37 Å; nearest metal In at 3.15 Å", "moved_from_there_Å": 0.4, "s_electrons_gained_in_r²SCAN": 0.17, "initial-state_shift_in_r²SCAN_eV": 0.58, "of_which_the_change_from_the_perfect_film_eV": 0.4, "shift_with_the_hole_eV": {"r²SCAN": -0.13, "LAK": -0.11, "HSE06": -0.15}}], "other_atoms_within_4_Å": {"columns": "the atom (and its neighbours), its distance from the defect in Å, its initial-state shift in r²SCAN, and the change in that from the perfect film, in eV", "rows": ["O 108 (In2Zn) 1.54 -0.09 0.40", "In 6 (5 O) 2.61 0.12 0.03", "In 59 (6 O) 2.63 0.19 0.14", "In 9 (6 O) 2.76 -0.15 0.28", "O 113 (In4) 2.90 0.62 0.33", "O 167 (In2Zn, was In3Zn) 3.02 0.04 -0.42", "O 88 (In4) 3.02 0.14 0.13", "O 121 (In3) 3.09 -0.21 0.06", "In 47 (5 O) 3.13 0.35 0.37", "O 173 (In4) 3.15 0.55 -0.09", "O 147 (In4) 3.42 -0.01 0.33", "In 42 (5 O) 3.45 0.40 0.16", "O 128 (In4) 3.48 0.42 -0.02", "Zn 67 (4 O, was 5 O) 3.49 -0.17 0.19", "O 169 (In2Ga) 3.54 0.32 0.30", "In 32 (5 O) 3.57 0.47 -0.18", "O 123 (In3) 3.88 0.09 0.04", "O 139 (In3) 3.97 -0.06 -0.02", "In 49 (5 O) 4.00 0.32 -0.01"]}, "initial-state_shifts_in_r²SCAN_of_the_cell's_104_O_other_than_a_hydroxyl's": {"mean_change_from_the_perfect_film_of_the_11_within_4_Å_eV": 0.09, "greatest_eV": {"here": 1.16, "at_the_same_sites_in_the_perfect_film": 0.67}, "number_over_+0.8_eV": {"here": 1, "at_the_same_sites_in_the_perfect_film": 0}}, "rough_addition_to_the_shifts_beside_the_defect_if_it_were_alone,_with_no_background_or_free_carriers,_as_a_point_charge_in_the_film's_calculated_static_permittivity_eV": -0.17, "mean_seconds_for_one_hole_on_16_vCPUs,_with_the_last_two_starting_from_r²SCAN's_orbitals": {"the start in PBEsol": 349, "r²SCAN": 443, "LAK": 482, "HSE06": 2771}, "run_times": ["r²SCAN ground state, with core levels and field gradients, in VASP, 2 runs (177 to 178 atoms): 705 to 831 s each on 16 vCPUs (AMD EPYC).", "single points with a core hole in r²SCAN, then LAK, then HSE06, in VASP, 2 runs (178 atoms): 3,636 to 4,457 s each on 16 vCPUs (AMD EPYC, Intel Xeon).", "LAK ground state, with core levels and field gradients, in VASP (178 atoms): 740 s on 16 vCPUs (Intel Xeon).", "HSE06 ground state, with core levels and field gradients, in VASP (178 atoms): 3,366 s on 16 vCPUs (Intel Xeon)."]}